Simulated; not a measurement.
{"formula": "CaCu3(P2O7)2", "space_group": "P2_1/c", "property": "relaxed structure and formation energy", "method": {"name": "r²SCAN", "program": "dft", "known_error": "On oxides and halides in our tests, it missed measured formation enthalpies by 0.07 eV per atom and volumes by 1% on average. Its competing phases and elements may have used any of our builds. Put on one zero, their energies agreed within 0.13 meV per atom in nine of ten, but about one magnetic run in fifty ended in another state."}, "notes": ["A learned potential took the relaxation's first steps, and DFT finished it. No distortion of lower symmetry was looked for, except any that an order of spins or orbitals brings, so the crystal may be unstable against one.", "The hull is built from a list of measured and predicted phases of these elements, in the same method. Most of those were relaxed by a learned potential and then loosely by DFT, which in a few left the potential's cell as it was.", "In our tests the cohesive energies of 22 transition metals missed by 0.4 eV per atom on average, and a compound carries its elements' errors in proportion.", "A label such as Cu1 counts that element's sites, in the structure's order.", "The formation energy is relative to fcc Ca, fcc Cu, black P (measured enthalpies usually start from red P or else from white P, which lies higher) and O₂ molecules.", "Our list of phases has no other structure of this formula, so none was compared.", "The relaxed crystal is itself among the listed phases, one from the Materials Project.", "r²SCAN can choose the wrong magnetic order, or give one to a crystal that really has none."], "caution": "Some of these results are doubtful; see the notes after them.", "structure": {"cell": {"a": 7.25, "b": 7.702, "c": 9.383, "beta": 109.84}, "sites": [["Ca", "2a", 0, 0, 0], ["Cu", "2b", 0.5, 0, 0], ["Cu", "4e", 0.3111, 0.1305, 0.4791], ["P", "4e", 0.0943, 0.0488, 0.6987], ["P", "4e", 0.3956, 0.7134, 0.1966], ["O", "4e", 0.1174, 0.5081, 0.8211], ["O", "4e", 0.1277, 0.1812, 0.5891], ["O", "4e", 0.1827, 0.6334, 0.1688], ["O", "4e", 0.2007, 0.0969, 0.8638], ["O", "4e", 0.3481, 0.6126, 0.6146], ["O", "4e", 0.4882, 0.72, 0.3699], ["O", "4e", 0.5004, 0.5918, 0.1236]], "relaxed_in": "r²SCAN", "before_relaxation": {"source": "a calculated one from the Materials Project", "space_group": "P2_1/c", "cell": {"a": 7.335, "b": 7.857, "c": 9.458, "beta": 110.33}, "sites": [["Ca", "2a", 0, 0, 0], ["Cu", "2b", 0.5, 0, 0], ["Cu", "4e", 0.3102, 0.1301, 0.4781], ["P", "4e", 0.0945, 0.0526, 0.6997], ["P", "4e", 0.3931, 0.7084, 0.1958], ["O", "4e", 0.1164, 0.5112, 0.8183], ["O", "4e", 0.1247, 0.1824, 0.5882], ["O", "4e", 0.1827, 0.6277, 0.1719], ["O", "4e", 0.2023, 0.1017, 0.8657], ["O", "4e", 0.3423, 0.6192, 0.6147], ["O", "4e", 0.4912, 0.7151, 0.3705], ["O", "4e", 0.4959, 0.5881, 0.1216]]}}, "values": {"formation_energy_eV_per_atom": -2.085, "energy_above_hull_meV_per_atom": 30, "cohesive_energy_eV_per_atom": 5.13, "band_gap_eV": 0.99, "gap_is_direct": false, "least_direct_gap_eV": 1.01, "density_g_per_cm3": 3.9, "volume_Å3_per_atom": 11.2, "magnetic_order": "antiferromagnetic", "kind_of_order_is_decided_in_this_method": false, "net_moment_μB_per_formula_unit": 0.0, "dimensions_of_bonding": 3, "is_polar": false, "nearest_neighbours_Å": {"P–O": 1.51, "Cu–O": 1.94, "Ca–O": 2.36}, "neighbours": {"Ca": "8 O at 2.36 to 2.84 Å [2 more O at 3.29 Å]", "Cu1": "6 O (2 at 1.98, 2 at 2.07 and 2 at 2.24 Å) [CuO₆ octahedron, uneven bonds, angles 81 to 99°]", "Cu2": "6 O (4 at 1.94 to 2.01 and 2 at 2.32 to 2.37 Å) [CuO₆ octahedron, uneven bonds, angles 79 to 102°]", "P1 and P2": "4 O at 1.51 to 1.61 Å", "O1, O2 and O5": "1 P at 1.52 to 1.53 Å, 1 Cu at 1.97 to 1.98 Å (P–O–Cu 121 to 130°) and 1 Ca at 2.54 to 2.84 Å", "O3": "2 P at 1.60 and 1.61 Å (137° apart)", "O4": "1 P at 1.52 Å, 2 Cu at 2.24 and 2.37 Å and 1 Ca at 2.36 Å", "O6": "1 P at 1.54 Å and 2 Cu at 2.01 and 2.07 Å", "O7": "1 P at 1.51 Å and 2 Cu at 1.94 and 2.32 Å"}, "shortest_distances_of_other_pairs_Å": {"Cu–Cu": 3.14, "Ca–P": 3.15, "Ca–Cu": 3.63}, "lowest_mixture_of_other_formulas": [{"formula": "Cu2P2O7", "space_group": "C2/c", "share_of_atoms": 0.5, "formation_energy_eV_per_atom": -1.811, "structure_is_from": "the Materials Project"}, {"formula": "CaCuP2O7", "space_group": "P2_1/c", "share_of_atoms": 0.5, "formation_energy_eV_per_atom": -2.419, "structure_is_from": "the Materials Project"}], "energy_above_that_mixture_meV_per_atom": 30}, "notes_on_the_results": {"notes": ["Through its 8 O, Ca shares edges with 4 Cu and 2 P, and corners with 2 Cu and 4 P. Through its 6 O, Cu1 shares edges with 2 Ca and 2 Cu, and corners with 6 P. Through its 6 O, Cu2 shares edges with 1 Ca and 2 Cu, and corners with 1 Ca and 6 P. Through its 4 O, P1 shares an edge with 1 Ca, and corners with 1 Ca, 4 Cu and 1 P (P–O–P 137°). Through its 4 O, P2 shares corners with 1 Ca, 5 Cu and 1 P (P–O–P 137°).", "The magnetic order is undecided, since the lowest states are too close to rank with confidence.", "The gap depends on the order: in r²SCAN and on the same k-points, another state, with a net moment of 1.0 μB per formula unit, has a gap that is 0.11 eV narrower.", "The band gap is indirect, from Γ to the zone-boundary point k = (0, 0, 0.5). The least direct gap lies at Γ. Here k is in the reciprocal axes of the conventional cell.", "Without a U, the gap in r²SCAN of a compound with moments on an open d shell can be several times too narrow."]}, "run_times": {"relaxation_and_ground_state": ["The learned potential PET-MAD, first guess at the structure, which DFT may not use (44 atoms): 15 s on 4 vCPUs (Intel Xeon).", "r²SCAN single point, 25 runs: from 13 s (44 atoms, 40 k-points, light settings) to 62 s (44 atoms, 80 k-points, spin-polarised) on 16 vCPUs (AMD EPYC), summing to 13 min.", "r²SCAN relaxation (44 atoms, 48 k-points, spin-polarised, 7 steps): 59 s on 16 vCPUs (AMD EPYC).", "r²SCAN single point with band energies, 2 runs (44 atoms, 80 k-points, spin-polarised): 79 s (bands at 33 k-points) and 2.4 min (bands at 158 k-points) on 16 vCPUs (AMD EPYC).", "Together these used 4.8 vCPU-hours."]}}